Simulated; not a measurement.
{"formula": "ZrRh5In4", "space_group": "P4/mmm", "property": "Bader charges", "method": {"name": "r²SCAN, with Bader's analysis of the density", "program": "our DFT code", "known_error": "In our tests on over 100 crystals, our DFT code's and VASP's mean charges of an element differed by 0.01 e in the median, and by about 0.3 e at most, in perchlorates, where our DFT code's match a calculation with all the electrons."}, "notes": ["Sites are numbered by element in the order of the structure's list, and are given only where an element's atoms differ by 0.05 e or more.", "A Bader charge is not an oxidation state: in a salt it's usually smaller, and in an alloy it also counts how the atoms share the space.", "Our own script averages the atoms' charges, and gives any maximum of the density on a bond between two like atoms of a non-metal or metalloid to those atoms.", "Electrons between the atoms, as in an electride, count as an atom's unless the density has a maximum there."], "structure": {"cell": {"a": 3.274, "c": 15.609}, "sites": [["Zr", "1a", 0, 0, 0], ["Rh", "1d", 0.5, 0.5, 0.5], ["Rh", "2h", 0.5, 0.5, 0.0978], ["Rh", "2h", 0.5, 0.5, 0.3003], ["In", "2g", 0, 0, 0.2022], ["In", "2g", 0, 0, 0.4003]], "relaxed_in": "r²SCAN", "starting_structure": "a calculated one from the Alexandria database"}, "values": {"mean_charges_e": {"Zr": 1.68, "Rh": -0.85, "In": 0.64}, "charges_of_unlike_sites_e": {"Rh1": -0.68, "Rh2": -1.08, "Rh3": -0.7, "In1": 0.6, "In2": 0.68}, "mean_basin_volumes_Å3": {"Zr": 12.5, "Rh": 18.7, "In": 15.3}}, "ground_state": {"method": "r²SCAN", "program": "our DFT code", "energy_above_hull_meV_per_atom": 44, "magnetic_order": "none"}, "run_times": {"this_property": ["Our DFT code, r²SCAN single point with Bader charges (10 atoms, 512 k-points): 26 s on 4 vCPUs (AMD EPYC)."]}}